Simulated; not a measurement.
{"formula": "ScNi2As2", "space_group": "P4/nmm", "property": "electric field gradients and quadrupole couplings", "method": {"name": "r²SCAN", "program": "our DFT code", "known_error": "In our tests on 74 crystals, 83 quadrupole couplings of various elements lay typically 10% from the measured ones, and within 25% four times in five, though small ones can be far off."}, "notes": ["The gradients are for atoms at rest. Vzz is the tensor's principal value of largest size. A coupling is the size of eQVzz/h, for the isotope's tabulated quadrupole moment Q (Stone, IAEA, INDC(NDS)-0833, 2021). A site's number counts its element's sites in the structure's order."], "caution": "Some of these results are doubtful; see the notes after them.", "values": {"sites": {"Sc": {"Vzz_1e21_V_per_m2": 1.03, "asymmetry": 0.0, "isotope": "45Sc", "quadrupole_coupling_size_MHz": 5.46, "highest_NQR_line_MHz": 1.17}, "Ni1": {"Vzz_1e21_V_per_m2": 1.21, "asymmetry": 0.0, "isotope": "61Ni", "quadrupole_coupling_size_MHz": 4.74, "highest_NQR_line_MHz": 2.37}, "Ni2": {"Vzz_1e21_V_per_m2": -2.68, "asymmetry": 0.0, "isotope": "61Ni", "quadrupole_coupling_size_MHz": 10.5, "highest_NQR_line_MHz": 5.25}, "As1": {"Vzz_1e21_V_per_m2": -12.5, "asymmetry": 0.0, "Vzz_axis": "along c", "isotope": "75As", "quadrupole_coupling_size_MHz": 94.1, "highest_NQR_line_MHz": 47.0}, "As2": {"Vzz_1e21_V_per_m2": -3.43, "asymmetry": 0.0, "Vzz_axis": "along c (towards a neighbouring Ni)", "isotope": "75As", "quadrupole_coupling_size_MHz": 25.8, "highest_NQR_line_MHz": 12.9}}}, "structure": {"origin_choice": 2, "cell": {"a": 3.889, "c": 9.926}, "sites": [["Sc", "2c", 0.25, 0.25, 0.2262], ["Ni", "2a", 0.75, 0.25, 0], ["Ni", "2c", 0.25, 0.25, 0.6362], ["As", "2b", 0.75, 0.25, 0.5], ["As", "2c", 0.25, 0.25, 0.8644]], "relaxed_in": "r²SCAN", "starting_structure": "a calculated one from the Alexandria database"}, "ground_state": {"method": "r²SCAN", "program": "our DFT code", "energy_above_hull_meV_per_atom": 123, "magnetic_order": "none"}, "notes_on_the_results": {"notes": ["By Löwdin's projections, As1's p orbital along the axis of Vzz holds 1.41 electrons, and the two across it 1.11 each on average; As2's p orbital along the axis of Vzz holds 1.36 electrons, and the two across it 1.35 each on average. These counts move charge from anions to cations, so they compare only between sites with like neighbours, and to about 0.03 electron. In our tests such counts followed large changes of a gradient, but not always those of about 10%.", "The gradient at Ni1 and Ni2 is less sure than the known error says. In our repeats of gradients over 0.3 × 10²¹ V/m² that passed our other checks, our DFT code's and VASP's sizes differed by over a quarter at 17 of 48 sites of Ni and 12 of 44 of Ir, against 4% of all others.", "At Sc, Ni1 and Ni2, a coarser mesh of k-points may change the gradient by up to a quarter, or by 0.04 × 10²¹ V/m² where it is small."]}, "run_times": {"this_property": ["Our DFT code, r²SCAN single point with electric field gradients (10 atoms, 2,700 k-points): 22 s on 16 vCPUs (AMD EPYC).", "Our DFT code, r²SCAN single point with electric field gradients (10 atoms, 1,280 k-points): 33 s on 4 vCPUs (AMD EPYC).", "Our DFT code, r²SCAN single point (10 atoms, 588 k-points): 30 s on 4 vCPUs (AMD EPYC).", "Together these used 10 vCPU-minutes."]}}